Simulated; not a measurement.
{"formula": "NbI5", "space_group": "P-1", "property": "relaxed structure and ground state", "method": {"name": "r²SCAN0", "program": "dft", "in_general": "The crystal is relaxed with density functional theory in a plane-wave PAW code, using r²SCAN0, a hybrid of r²SCAN with a quarter of exact exchange, with spin. DFT starts from a learned potential's guess (PET-MAD or PET-OMat) where that lies near the starting structure, and from the starting structure too where the guess goes far. A few collinear magnetic orders are tried wherever a moment survives, and the relaxation keeps the starting symmetry unless such an order lowers it. All this is at 0 K, for perfectly ordered crystals, without zero-point energy, spin–orbit coupling, a Hubbard U or long-range dispersion forces. Here r²SCAN relaxes each crystal first and searches its magnetic orders. r²SCAN0 then relaxes it again on a coarser k-mesh, and its energy is corrected to the usual mesh by the change that r²SCAN shows between the two. In HSE06, where we tested it, that leaves an error of about 2 meV per atom in an insulator, and up to 20 in a metal. Where both functionals give a crystal no moments and a gap of over 0.15 eV, and r²SCAN shows that the coarser mesh displaces its structure, that is corrected in the same way.", "caveats": ["Spin–orbit coupling, which is left out, may narrow this gap. In our tests on 207 iodides, pooled over methods from PBE and r²SCAN to hybrids and G₀W₀, it took 0.2 eV off the gap in the median, and up to 0.5."]}, "values": {"volume_Å3_per_atom": 41.99, "density_g_per_cm3": 4.79, "formation_energy_eV_per_atom": -0.582, "band_gap_eV": 2.39, "least_direct_gap_eV": 2.51, "magnetic_order": "none"}, "structure": {"cell": {"a": 7.272, "b": 7.86, "c": 10.589, "alpha": 109.28, "beta": 91.23, "gamma": 115.93}, "sites": [["Nb", "2i", 0.104, 0.2206, 0.2226], ["I", "2i", 0.0758, 0.8178, 0.5681], ["I", "2i", 0.1214, 0.6211, 0.8504], ["I", "2i", 0.2349, 0.18, 0.9567], ["I", "2i", 0.3051, 0.011, 0.2503], ["I", "2i", 0.444, 0.5758, 0.3293]], "relaxed_in": "r²SCAN0", "starting_structure": "a measured one from the Crystallography Open Database", "before_relaxation": {"space_group": "P-1", "cell": {"a": 6.977, "b": 7.591, "c": 10.322, "alpha": 109.07, "beta": 90.93, "gamma": 116.17}, "sites": [["Nb", "2i", 0.1066, 0.2243, 0.2242], ["I", "2i", 0.0781, 0.8134, 0.5585], ["I", "2i", 0.1271, 0.6116, 0.8508], ["I", "2i", 0.2483, 0.1893, 0.9545], ["I", "2i", 0.3154, 0.0051, 0.2512], ["I", "2i", 0.4618, 0.5921, 0.3364]]}}, "measured": ["Measured at an unlisted temperature: a = 6.977 Å, b = 7.591 Å, c = 10.322 Å, α = 109.07°, β = 90.93° and γ = 116.17° (Zeitschrift für Naturforschung B 35, 12, 1980; COD 7221145). The relaxed volume is 10.7% larger. In the measured cell, the relaxed fractional coordinates put every atom within 0.13 Å of its measured place."], "notes_on_the_results": {"notes": ["Relaxed NbI₅: space group P-1, 12 atoms in the primitive cell, 41.99 Å³ per atom, 4.79 g/cm³", "Neighbours: Nb has 6 I at 2.63 to 2.95 Å [NbI₆ octahedron, uneven bonds, angles 78 to 104°]. I1 has 1 Nb at 2.63 Å. I2 has 1 Nb at 2.68 Å. I3 has 2 Nb at 2.94 and 2.95 Å (102° apart). I4 has 1 Nb at 2.71 Å. I5 has 1 Nb at 2.64 Å.", "The strongest bonds, judged by their lengths, form separate Nb₂I₁₀ groups, and the shortest contact between those is I–I at 4.11 Å.", "Formation energy: −0.582 eV per atom, from bcc Nb (space group Im-3m) and solid I₂ (space group Cmce).", "Magnetism: no moments.", "r²SCAN had relaxed the crystal to 41.84 Å³ per atom.", "Band gap (r²SCAN0): 2.39 eV, indirect, from a point near k = (0.17, −0.17, 0.08) to a point near k = (0.36, 0.17, −0.42). The least direct gap is 2.51 eV, at Γ. Spin–orbit coupling, which is left out, may narrow this gap. In our tests on 207 iodides, pooled over methods from PBE and r²SCAN to hybrids and G₀W₀, it took 0.2 eV off the gap in the median, and up to 0.5. On this structure r²SCAN's gap is 1.07 eV, and its least direct gap is 1.18 eV. Here k is in the reciprocal axes of the conventional cell."]}, "run_times": {"this_calculation": ["r²SCAN single point, 2 runs (12 atoms): 7 s (12 k-points) and 30 s (24 k-points, spin-polarised) on 4 vCPUs (AMD EPYC).", "r²SCAN single point (12 atoms, 96 k-points): 11 s on 16 vCPUs (AMD EPYC).", "r²SCAN relaxation, 2 runs (12 atoms): 16 s (90 k-points, 2 steps) and 23 s (24 k-points, 7 steps) on 16 vCPUs (Intel Xeon).", "r²SCAN0 relaxation (12 atoms, 12 k-points, 7 steps): 96 s on 16 vCPUs (AMD EPYC).", "r²SCAN single point with band energies, 3 runs (12 atoms, 24 k-points): from 7 s (bands at 40 k-points) to 11 s (bands at 93 k-points) on 16 vCPUs (Intel Xeon), summing to 27 s.", "r²SCAN0 single point with band energies (12 atoms, 36 k-points, bands at 8 k-points): 36 s on 32 vCPUs (AMD EPYC).", "Together these used 68 vCPU-minutes."]}}